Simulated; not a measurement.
{"formula": "C14H12O8Zn2", "space_group": "I4_1/a", "property": "Bader charges", "method": {"name": "r²SCAN+rVV10, with Bader's analysis of the density", "program": "our DFT code", "known_error": "In our tests on over 100 crystals, our DFT code's and VASP's mean charges of an element differed by 0.01 e in the median, and by about 0.3 e at most, in perchlorates, where our DFT code's match a calculation with all the electrons."}, "notes": ["Sites are numbered by element in the order of the structure's list, and are given only where an element's atoms differ by 0.05 e or more.", "A Bader charge is not an oxidation state: in a salt it's usually smaller, and in an alloy it also counts how the atoms share the space.", "Our own script averages the atoms' charges, and gives any maximum of the density on a bond between two like atoms of a non-metal or metalloid to those atoms.", "The remaining notes are on the crystal's structure and ground state.", "The gap in r²SCAN+rVV10 is typically 20 to 30% too narrow, by our tests."], "values": {"mean_charges_e": {"Zn": 1.43, "H": 0.03, "C": 0.5, "O": -1.27}, "charges_of_unlike_sites_e": {"C1": 0.01, "C2": 0.0, "C3": 0.05, "C4": 1.69, "O1": -1.3, "O2": -1.24}, "mean_basin_volumes_Å3": {"Zn": 11.1, "H": 6.9, "C": 6.4, "O": 16.7}}, "structure": {"origin_choice": 2, "cell": {"a": 7.315, "c": 24.635}, "sites": [["Zn", "8e", 0, 0.25, 0.0304], ["H", "16f", 0.0462, 0.0881, 0.4005], ["H", "16f", 0.0747, 0.3447, 0.5269], ["H", "16f", 0.1248, 0.4316, 0.3499], ["C", "8e", 0, 0.25, 0.5531], ["C", "16f", 0.0292, 0.0091, 0.6249], ["C", "16f", 0.106, 0.3844, 0.661], ["C", "16f", 0.2052, 0.0257, 0.305], ["O", "16f", 0.1404, 0.0681, 0.2591], ["O", "16f", 0.1516, 0.4055, 0.1751]], "relaxed_in": "r²SCAN+rVV10", "starting_structure": "a measured one from the Crystallography Open Database"}, "ground_state": {"method": "r²SCAN+rVV10", "program": "our DFT code", "energy_above_hull_meV_per_atom": 132, "magnetic_order": "none"}, "run_times": {"this_property": ["Our DFT code, r²SCAN+rVV10 single point with Bader charges (72 atoms, 75 k-points): 32 s on 16 vCPUs (AMD EPYC)."]}}